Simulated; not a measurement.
{"formula": "Mn", "space_group": "Im-3m", "property": "phonon-limited electrical resistivity", "method": {"name": "An attempt at harmonic phonons and their coupling to each spin's electrons by linear response in PBEsol, without spin–orbit coupling", "program": "dft", "known_error": "It leaves out magnons and disorder of the spins, and in our tests it gave 0.24 to 0.79 times the measured resistivities of seven magnets that are ordered at 300 K, and Fe's current a polarisation of 21%, against 77% measured in a film (arXiv:2412.20531)."}, "notes": ["It's in PBEsol since we don't run r²SCAN's linear response on magnets.", "The remaining notes are on the crystal's structure and ground state.", "r²SCAN can give a metal moments that are too large, or that the real one lacks, and can choose the wrong order.", "r²SCAN's large moments on Mn made several metals' volumes over 5% too large in our tests."], "values": {"resistivity_300K_microohm_cm": null}, "structure": {"cell": {"a": 3.102}, "sites": [["Mn", "2a", 0, 0, 0]], "relaxed_in": "r²SCAN", "starting_structure": "a calculated one from the Open Quantum Materials Database"}, "ground_state": {"method": "r²SCAN", "program": "dft", "energy_above_hull_meV_per_atom": 0, "magnetic_order": "antiferromagnetic"}, "notes_on_the_results": {"notes": ["No value is given. PBEsol loses its moments, so the response would be of another state than the ground state's. Either state may be the real one.", "The remaining notes are on the crystal's structure and ground state.", "The crystal's relaxation began in space group P6_3/mmc with 4 atoms in the primitive cell, and didn't keep that symmetry, though it ended within 0.03 Å of some that it had lacked."]}, "run_times": {"this_property": ["PBEsol single point, 3 runs (8 atoms): from 7 s (72 k-points, spin-polarised) to 21 s (972 k-points, spin-polarised) on 4 vCPUs (Intel Xeon), summing to 44 s.", "PBEsol relaxation (8 atoms, 288 k-points, spin-polarised, 10 steps): 17 s on 16 vCPUs (Intel Xeon).", "PBEsol relaxation (8 atoms, 490 k-points, 9 steps): 22 s on 4 vCPUs (Intel Xeon).", "Together these used 8.9 vCPU-minutes."]}}